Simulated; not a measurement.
{"formula": "C6H15Cu6NS5", "space_group": "P-1", "property": "Bader charges", "method": {"name": "r²SCAN+rVV10, with Bader's analysis of the density", "program": "our DFT code", "known_error": "In our tests on over 100 crystals, our DFT code's and VASP's mean charges of an element differed by 0.01 e in the median, and by about 0.3 e at most, in perchlorates, where our DFT code's match a calculation with all the electrons."}, "notes": ["Sites are numbered by element in the order of the structure's list, and are given only where an element's atoms differ by 0.05 e or more.", "A Bader charge is not an oxidation state: in a salt it's usually smaller, and in an alloy it also counts how the atoms share the space.", "Our own script averages the atoms' charges, and gives any maximum of the density on a bond between two like atoms of a non-metal or metalloid to those atoms.", "The remaining notes are on the crystal's structure and ground state.", "r²SCAN+rVV10 puts Cu's and Ag's filled d levels too high, so such a compound's gap is typically 0.6 to 1.1 eV too narrow, and can close."], "caution": "The crystal's structure or ground state is in some doubt; see the notes after the results.", "values": {"mean_charges_e": {"N": -1.49, "H": 0.05, "Cu": 0.47, "C": 0.02, "S": -0.45}, "charges_of_unlike_sites_e": {"Cu1": 0.41, "Cu2": 0.47, "Cu3": 0.52, "Cu4": 0.52, "Cu5": 0.44, "Cu6": 0.45, "C1": -0.13, "C2": -0.13, "C3": 0.77, "C4": -0.15, "C5": -0.13, "C6": -0.12, "S1": -0.46, "S2": -0.43, "S3": -0.46, "S4": -0.42, "S5": -0.47}, "mean_basin_volumes_Å3": {"N": 20.7, "H": 6.2, "Cu": 14.6, "C": 11.0, "S": 21.1}}, "structure": {"cell": {"a": 8.472, "b": 8.785, "c": 12.019, "alpha": 68.52, "beta": 83.57, "gamma": 64.74}, "sites": [["N", "2i", 0.1216, 0.1816, 0.4074], ["H", "2i", 0.2148, 0.3087, 0.6411], ["H", "2i", 0.122, 0.6134, 0.3683], ["H", "2i", 0.1827, 0.7834, 0.3706], ["H", "2i", 0.1496, 0.547, 0.5782], ["H", "2i", 0.2722, 0.6713, 0.2649], ["H", "2i", 0.2551, 0.8842, 0.0574], ["H", "2i", 0.3709, 0.3986, 0.6312], ["H", "2i", 0.3673, 0.8599, 0.9266], ["H", "2i", 0.3781, 0.9535, 0.3247], ["H", "2i", 0.4087, 0.2387, 0.4656], ["H", "2i", 0.3837, 0.7574, 0.5268], ["H", "2i", 0.429, 0.4473, 0.4077], ["H", "2i", 0.4642, 0.6976, 0.0696], ["H", "2i", 0.5852, 0.1513, 0.7846], ["H", "2i", 0.4567, 1.0389, 0.7798], ["Cu", "2i", 0.013, 0.1454, 0.1141], ["Cu", "2i", -0.002, 0.3172, 0.88], ["Cu", "2i", 0.0578, 0.3122, 0.2394], ["Cu", "2i", 0.2137, 0.9828, 0.675], ["Cu", "2i", 0.2671, 0.6233, 0.8228], ["Cu", "2i", 0.3142, 0.3875, 0.1483], ["C", "2i", 0.1572, 0.7234, 0.3137], ["C", "2i", 0.2345, 0.4216, 0.6452], ["C", "2i", 0.1559, 0.104, 0.5099], ["C", "2i", 0.3413, 0.7875, 0.0166], ["C", "2i", 0.4135, 0.9618, 0.2334], ["C", "2i", 0.4937, 0.3049, 0.4207], ["S", "2i", 0.0249, 0.108, 0.7936], ["S", "2i", 0.1841, 0.4345, 0.7942], ["S", "2i", 0.232, 0.6543, 0.0052], ["S", "2i", 0.2582, 0.1708, 0.127], ["S", "2i", 0.4554, 0.7276, 0.723]], "relaxed_in": "r²SCAN+rVV10", "starting_structure": "a measured one from the Crystallography Open Database"}, "ground_state": {"method": "r²SCAN+rVV10", "program": "our DFT code", "energy_above_hull_meV_per_atom": 142, "magnetic_order": "none"}, "notes_on_the_results": {"notes": ["The remaining notes are on the crystal's structure and ground state.", "The crystal's relaxation moved far from the starting structure.", "Its volume ends 7% smaller than in the measured structure from which it began."]}, "run_times": {"this_property": ["Our DFT code, r²SCAN+rVV10 single point with Bader charges (66 atoms, 60 k-points): 89 s on 16 vCPUs (AMD EPYC)."]}}